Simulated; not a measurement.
{"material": "amorphous BLaO₃ on 4H-SiC", "family": "amorphous insulators on GaN and silicon carbide", "design": {"channel": "4H-SiC", "host": "La", "guest": "B", "share": 0.5, "nitrogen": 0}, "what": "one periodic stack of amorphous BLaO₃ and 4H-SiC(0001), with two interfaces", "formula": "La20B20C120H24O72Si120", "method": "Quenched from the melt with the learned potential PET-MAD, and partly relaxed in r²SCAN with the channel's inner planes held. The barriers use this stack's line-up, HSE06 edges for the channel, and dielectric-dependent PBE0 edges for the vibrating glass. The channel is two mirrored halves, whose backs are capped with hydrogen and face each other across a gap.", "check_against_measurements": {"summary": "Barriers for holes were compared with 18 photoemission values from three groups, mostly of simple oxides on GaN. A change of insulator within one group's values was 0.63 eV off, against 1.03 eV for predicting no change, but among the metal oxides alone it was hardly better than predicting no change. Barriers for electrons failed the same check (1.6 eV off, no better than no change), and oxynitrides, the interface's own dipole and the other properties are unchecked.", "properties": {"barrier for holes": {"bar": "missed, with an error in a change of 0.63 eV, where 0.5 was allowed and predicting no change gives 1.03", "least_change_taken_as_resolved": "0.65 eV"}}, "failed": {"barrier for electrons": "an error in a change of 1.63 eV, against a bar of 0.50 and 1.60 for predicting no change"}}, "known_limit": "Against 12 measured cases on GaN and SiC, ten of this method's conduction edges were within about 0.8 eV, as often high as low. MgO's was about 3 eV too low, and that of an oxide of Al and Ti 1.5 eV too high. So a change in the barrier for electrons between insulators was no better than predicting none.", "caveats": ["By our own rule, a cell is partly crystallised if its cations' strongest Bragg peak is over half a perfect crystal's. Glassy ones have 0.15 to 0.4 of it, and some lie between.", "The hybrid's gaps of these glasses can miss those of real films by about 2 eV either way. Silica's is 9.9 eV against a measured 8.9 (Afanas'ev and Stesmans, 2000), and MgO's barriers on GaN are 2.3 eV for holes and 0.1 for electrons, against a measured 1.2 and 2.8 (Supardan and colleagues, 2019)."], "quench_ps": 13.8, "partly_crystallised": false, "strongest_bragg_peak_of_the_cations": 0.208, "barriers_ev": {"electrons": 1.797, "holes": 1.836}, "r2scan_gap_at_one_k_point_ev": 1.869, "largest_force_left_ev_angstrom": 0.062, "structure_from_learned_potential": {"lattice_angstrom": [[9.228, 5.328, 0.0], [-9.228, 5.328, 0.0], [0.0, 0.0, 45.127]], "sites_fractional": [["Si", 0.0022, 0.5052, 0.6071], ["Si", 0.1643, 0.8286, 0.6059], ["Si", 0.0028, 0.0022, 0.6101], ["Si", 0.1648, 0.3362, 0.6074], ["Si", 0.3339, 0.6695, 0.6076], ["Si", 0.3335, 0.1645, 0.6094], ["Si", 0.4992, 0.4997, 0.6091], ["Si", 0.6686, 0.8348, 0.6043], ["Si", 0.5059, 0.0037, 0.6057], ["Si", 0.6657, 0.3287, 0.6065], ["Si", 0.8341, 0.6681, 0.609], ["Si", 0.8305, 0.1695, 0.6065], ["C", 0.1674, 0.6663, 0.592], ["C", 0.3334, 0.9979, 0.5942], ["C", 0.1681, 0.1679, 0.5943], ["C", 0.3347, 0.5024, 0.5938], ["C", 0.5013, 0.8351, 0.5927], ["C", 0.4995, 0.3324, 0.5944], ["C", 0.6668, 0.6655, 0.5937], ["C", 0.8365, 0.0033, 0.594], ["C", 0.6665, 0.1671, 0.5908], ["C", 0.8322, 0.4999, 0.5941], ["C", 0.0, 0.8345, 0.5939], ["C", 0.9981, 0.3359, 0.5935], ["Si", 0.1667, 0.6662, 0.551], ["Si", 0.3331, 0.9999, 0.5518], ["Si", 0.1671, 0.1667, 0.5524], ["Si", 0.3337, 0.5003, 0.552], ["Si", 0.5003, 0.8334, 0.551], ["Si", 0.4993, 0.3331, 0.5521], ["Si", 0.6665, 0.6662, 0.5517], ["Si", 0.8342, 0.0005, 0.5517], ["Si", 0.6667, 0.167, 0.5504], ["Si", 0.8331, 0.5, 0.5519], ["Si", 0.9998, 0.8337, 0.552], ["Si", 0.9996, 0.3341, 0.5516], ["C", 0.1667, 0.5, 0.5376], ["C", 0.3333, 0.8333, 0.5376], ["C", 0.1667, 1.0, 0.5376], ["C", 0.3333, 0.3333, 0.5376], ["C", 0.5, 0.6667, 0.5376], ["C", 0.5, 0.1667, 0.5376], ["C", 0.6667, 0.5, 0.5376], ["C", 0.8333, 0.8333, 0.5376], ["C", 0.6667, 1.0, 0.5376], ["C", 0.8333, 0.3333, 0.5376], ["C", 0.0, 0.6667, 0.5376], ["C", 0.0, 0.1667, 0.5376], ["Si", 0.1667, 0.5, 0.4957], ["Si", 0.3333, 0.8333, 0.4957], ["Si", 0.1667, 1.0, 0.4957], ["Si", 0.3333, 0.3333, 0.4957], ["Si", 0.5, 0.6667, 0.4957], ["Si", 0.5, 0.1667, 0.4957], ["Si", 0.6667, 0.5, 0.4957], ["Si", 0.8333, 0.8333, 0.4957], ["Si", 0.6667, 1.0, 0.4957], ["Si", 0.8333, 0.3333, 0.4957], ["Si", 0.0, 0.6667, 0.4957], ["Si", 0.0, 0.1667, 0.4957], ["C", 0.1667, 0.6667, 0.4817], ["C", 0.3333, 0.0, 0.4817], ["C", 0.1667, 0.1667, 0.4817], ["C", 0.3333, 0.5, 0.4817], ["C", 0.5, 0.8333, 0.4817], ["C", 0.5, 0.3333, 0.4817], ["C", 0.6667, 0.6667, 0.4817], ["C", 0.8333, 0.0, 0.4817], ["C", 0.6667, 0.1667, 0.4817], ["C", 0.8333, 0.5, 0.4817], ["C", 0.0, 0.8333, 0.4817], ["C", 0.0, 0.3333, 0.4817], ["Si", 0.1667, 0.6667, 0.4399], ["Si", 0.3333, 0.0, 0.4399], ["Si", 0.1667, 0.1667, 0.4399], ["Si", 0.3333, 0.5, 0.4399], ["Si", 0.5, 0.8333, 0.4399], ["Si", 0.5, 0.3333, 0.4399], ["Si", 0.6667, 0.6667, 0.4399], ["Si", 0.8333, 0.0, 0.4399], ["Si", 0.6667, 0.1667, 0.4399], ["Si", 0.8333, 0.5, 0.4399], ["Si", 0.0, 0.8333, 0.4399], ["Si", 0.0, 0.3333, 0.4399], ["C", 1.0, 0.5, 0.4261], ["C", 0.1667, 0.8333, 0.4261], ["C", 0.0, 0.0, 0.4261], ["C", 0.1667, 0.3333, 0.4261], ["C", 0.3333, 0.6667, 0.4261], ["C", 0.3333, 0.1667, 0.4261], ["C", 0.5, 0.5, 0.4261], ["C", 0.6667, 0.8333, 0.4261], ["C", 0.5, 1.0, 0.4261], ["C", 0.6667, 0.3333, 0.4261], ["C", 0.8333, 0.6667, 0.4261], ["C", 0.8333, 0.1667, 0.4261], ["Si", 1.0, 0.5, 0.3841], ["Si", 0.1667, 0.8333, 0.3841], ["Si", 0.0, 0.0, 0.3841], ["Si", 0.1667, 0.3333, 0.3841], ["Si", 0.3333, 0.6667, 0.3841], ["Si", 0.3333, 0.1667, 0.3841], ["Si", 0.5, 0.5, 0.3841], ["Si", 0.6667, 0.8333, 0.3841], ["Si", 0.5, 1.0, 0.3841], ["Si", 0.6667, 0.3333, 0.3841], ["Si", 0.8333, 0.6667, 0.3841], ["Si", 0.8333, 0.1667, 0.3841], ["C", 0.1667, 0.6667, 0.3701], ["C", 0.3333, 0.0, 0.3701], ["C", 0.1667, 0.1667, 0.3701], ["C", 0.3333, 0.5, 0.3701], ["C", 0.5, 0.8333, 0.3701], ["C", 0.5, 0.3333, 0.3701], ["C", 0.6667, 0.6667, 0.3701], ["C", 0.8333, 0.0, 0.3701], ["C", 0.6667, 0.1667, 0.3701], ["C", 0.8333, 0.5, 0.3701], ["C", 0.0, 0.8333, 0.3701], ["C", 0.0, 0.3333, 0.3701], ["H", 0.1667, 0.6667, 0.3464], ["H", 0.3333, 0.0, 0.3464], ["H", 0.1667, 0.1667, 0.3464], ["H", 0.3333, 0.5, 0.3464], ["H", 0.5, 0.8333, 0.3464], ["H", 0.5, 0.3333, 0.3464], ["H", 0.6667, 0.6667, 0.3464], ["H", 0.8333, 0.0, 0.3464], ["H", 0.6667, 0.1667, 0.3464], ["H", 0.8333, 0.5, 0.3464], ["H", 0.0, 0.8333, 0.3464], ["H", 0.0, 0.3333, 0.3464], ["Si", 0.9989, 0.4995, 0.9982], ["Si", 0.1589, 0.8328, 0.0011], ["Si", 0.9949, 0.9932, 0.0029], ["Si", 0.1648, 0.3336, 0.0008], ["Si", 0.337, 0.671, 0.0003], ["Si", 0.3266, 0.1716, 0.0006], ["Si", 0.5006, 0.5014, 0.9981], ["Si", 0.6602, 0.8318, 0.0008], ["Si", 0.4961, 0.0064, 0.9981], ["Si", 0.6673, 0.3375, 0.9991], ["Si", 0.8338, 0.669, 0.0015], ["Si", 0.8316, 0.1633, 0.998], ["C", 0.167, 0.6678, 0.0126], ["C", 0.3283, 0.0027, 0.0127], ["C", 0.1607, 0.166, 0.0149], ["C", 0.3333, 0.5015, 0.0131], ["C", 0.4982, 0.8389, 0.014], ["C", 0.4978, 0.3341, 0.0131], ["C", 0.6648, 0.6671, 0.0136], ["C", 0.8289, 0.9975, 0.0137], ["C", 0.6665, 0.1687, 0.0125], ["C", 0.8337, 0.5017, 0.0136], ["C", 0.9971, 0.8309, 0.0168], ["C", 0.9973, 0.3322, 0.0128], ["Si", 0.1666, 0.6666, 0.0554], ["Si", 0.3328, 0.0007, 0.0555], ["Si", 0.1658, 0.1667, 0.0565], ["Si", 0.3336, 0.5004, 0.0555], ["Si", 0.4998, 0.8348, 0.0559], ["Si", 0.4998, 0.3336, 0.0554], ["Si", 0.6662, 0.6665, 0.0557], ["Si", 0.8321, 0.9997, 0.0559], ["Si", 0.6668, 0.167, 0.055], ["Si", 0.8335, 0.5, 0.0556], ["Si", 0.9995, 0.8326, 0.0573], ["Si", 0.999, 0.333, 0.0553], ["C", 0.1667, 0.5, 0.0696], ["C", 0.3333, 0.8333, 0.0696], ["C", 0.1667, 1.0, 0.0696], ["C", 0.3333, 0.3333, 0.0696], ["C", 0.5, 0.6667, 0.0696], ["C", 0.5, 0.1667, 0.0696], ["C", 0.6667, 0.5, 0.0696], ["C", 0.8333, 0.8333, 0.0696], ["C", 0.6667, 1.0, 0.0696], ["C", 0.8333, 0.3333, 0.0696], ["C", 0.0, 0.6667, 0.0696], ["C", 0.0, 0.1667, 0.0696], ["Si", 0.1667, 0.5, 0.1116], ["Si", 0.3333, 0.8333, 0.1116], ["Si", 0.1667, 1.0, 0.1116], ["Si", 0.3333, 0.3333, 0.1116], ["Si", 0.5, 0.6667, 0.1116], ["Si", 0.5, 0.1667, 0.1116], ["Si", 0.6667, 0.5, 0.1116], ["Si", 0.8333, 0.8333, 0.1116], ["Si", 0.6667, 1.0, 0.1116], ["Si", 0.8333, 0.3333, 0.1116], ["Si", 0.0, 0.6667, 0.1116], ["Si", 0.0, 0.1667, 0.1116], ["C", 0.1667, 0.6667, 0.1256], ["C", 0.3333, 0.0, 0.1256], ["C", 0.1667, 0.1667, 0.1256], ["C", 0.3333, 0.5, 0.1256], ["C", 0.5, 0.8333, 0.1256], ["C", 0.5, 0.3333, 0.1256], ["C", 0.6667, 0.6667, 0.1256], ["C", 0.8333, 0.0, 0.1256], ["C", 0.6667, 0.1667, 0.1256], ["C", 0.8333, 0.5, 0.1256], ["C", 0.0, 0.8333, 0.1256], ["C", 0.0, 0.3333, 0.1256], ["Si", 0.1667, 0.6667, 0.1674], ["Si", 0.3333, 0.0, 0.1674], ["Si", 0.1667, 0.1667, 0.1674], ["Si", 0.3333, 0.5, 0.1674], ["Si", 0.5, 0.8333, 0.1674], ["Si", 0.5, 0.3333, 0.1674], ["Si", 0.6667, 0.6667, 0.1674], ["Si", 0.8333, 0.0, 0.1674], ["Si", 0.6667, 0.1667, 0.1674], ["Si", 0.8333, 0.5, 0.1674], ["Si", 0.0, 0.8333, 0.1674], ["Si", 0.0, 0.3333, 0.1674], ["C", 1.0, 0.5, 0.1812], ["C", 0.1667, 0.8333, 0.1812], ["C", 0.0, 0.0, 0.1812], ["C", 0.1667, 0.3333, 0.1812], ["C", 0.3333, 0.6667, 0.1812], ["C", 0.3333, 0.1667, 0.1812], ["C", 0.5, 0.5, 0.1812], ["C", 0.6667, 0.8333, 0.1812], ["C", 0.5, 1.0, 0.1812], ["C", 0.6667, 0.3333, 0.1812], ["C", 0.8333, 0.6667, 0.1812], ["C", 0.8333, 0.1667, 0.1812], ["Si", 1.0, 0.5, 0.2232], ["Si", 0.1667, 0.8333, 0.2232], ["Si", 0.0, 0.0, 0.2232], ["Si", 0.1667, 0.3333, 0.2232], ["Si", 0.3333, 0.6667, 0.2232], ["Si", 0.3333, 0.1667, 0.2232], ["Si", 0.5, 0.5, 0.2232], ["Si", 0.6667, 0.8333, 0.2232], ["Si", 0.5, 1.0, 0.2232], ["Si", 0.6667, 0.3333, 0.2232], ["Si", 0.8333, 0.6667, 0.2232], ["Si", 0.8333, 0.1667, 0.2232], ["C", 0.1667, 0.6667, 0.2372], ["C", 0.3333, 0.0, 0.2372], ["C", 0.1667, 0.1667, 0.2372], ["C", 0.3333, 0.5, 0.2372], ["C", 0.5, 0.8333, 0.2372], ["C", 0.5, 0.3333, 0.2372], ["C", 0.6667, 0.6667, 0.2372], ["C", 0.8333, 0.0, 0.2372], ["C", 0.6667, 0.1667, 0.2372], ["C", 0.8333, 0.5, 0.2372], ["C", 0.0, 0.8333, 0.2372], ["C", 0.0, 0.3333, 0.2372], ["H", 0.1667, 0.6667, 0.2609], ["H", 0.3333, 0.0, 0.2609], ["H", 0.1667, 0.1667, 0.2609], ["H", 0.3333, 0.5, 0.2609], ["H", 0.5, 0.8333, 0.2609], ["H", 0.5, 0.3333, 0.2609], ["H", 0.6667, 0.6667, 0.2609], ["H", 0.8333, 0.0, 0.2609], ["H", 0.6667, 0.1667, 0.2609], ["H", 0.8333, 0.5, 0.2609], ["H", 0.0, 0.8333, 0.2609], ["H", 0.0, 0.3333, 0.2609], ["O", 0.1195, 0.7795, 0.798], ["O", 0.7104, 0.1827, 0.8665], ["B", 0.4119, 0.8565, 0.9092], ["La", 0.4739, 0.4451, 0.7941], ["B", 0.9674, 0.3633, 0.713], ["O", 0.0107, 0.2804, 0.8263], ["O", 0.9219, 0.4594, 0.7071], ["La", 0.7067, 0.7848, 0.8439], ["La", 0.2996, 0.6267, 0.74], ["O", 0.2665, 0.772, 0.9112], ["O", 0.8347, 0.6668, 0.6445], ["O", 0.4855, 0.0162, 0.9621], ["B", 0.7277, 0.4666, 0.8317], ["B", 0.4196, 0.4793, 0.8747], ["O", 0.9214, 0.9215, 0.7495], ["La", 0.4662, 0.1738, 0.8615], ["O", 0.7463, 0.9845, 0.692], ["La", 0.1265, 0.5257, 0.9199], ["O", 0.5371, 0.0276, 0.6419], ["B", 0.9861, 0.8217, 0.954], ["O", 0.5115, 0.5076, 0.9624], ["O", 0.3845, 0.3708, 0.8527], ["O", 0.1531, 0.1738, 0.9229], ["O", 0.0016, 0.0013, 0.6456], ["O", 0.7234, 0.9704, 0.8783], ["La", 0.1257, 0.2517, 0.8672], ["O", 0.3396, 0.6934, 0.6428], ["O", 0.5785, 0.9124, 0.8168], ["O", 0.2979, 0.1834, 0.9638], ["O", 0.3729, 0.7652, 0.7866], ["O", 0.6271, 0.1972, 0.7729], ["B", 0.164, 0.8763, 0.8208], ["O", 0.0917, 0.6521, 0.7413], ["O", 0.9888, 0.8408, 0.9233], ["O", 0.2205, 0.4399, 0.7812], ["O", 0.9615, 0.9713, 0.8687], ["B", 0.4771, 0.7785, 0.8066], ["O", 0.8644, 0.4761, 0.8993], ["O", 0.9224, 0.6806, 0.7127], ["B", 0.4769, 0.499, 0.7213], ["O", 0.8448, 0.0546, 0.7794], ["O", 0.8739, 0.2129, 0.7146], ["O", 0.5092, 0.8165, 0.9212], ["O", 0.6673, 0.1605, 0.6848], ["O", 0.3017, 0.9954, 0.8213], ["O", 0.3011, 0.0251, 0.7277], ["B", 0.0188, 0.6222, 0.7135], ["O", 0.1553, 0.3438, 0.6425], ["La", 0.8973, 0.6843, 0.7668], ["La", 0.8748, 0.9886, 0.9232], ["O", 0.6983, 0.6971, 0.6948], ["O", 0.3031, 0.4738, 0.8896], ["La", 0.2614, 0.0016, 0.925], ["O", 0.8554, 0.6935, 0.9649], ["O", 0.3945, 0.5371, 0.7027], ["O", 0.0061, 0.4979, 0.9626], ["O", 0.4796, 0.657, 0.8167], ["O", 0.0621, 0.8512, 0.8427], ["O", 0.2101, 0.0534, 0.8744], ["O", 0.1242, 0.831, 0.965], ["B", 0.7771, 0.1155, 0.879], ["O", 0.8578, 0.4919, 0.8447], ["O", 0.5013, 0.4993, 0.645], ["La", 0.9194, 0.8957, 0.693], ["O", 0.6642, 0.2974, 0.6427], ["O", 0.059, 0.5062, 0.8678], ["La", 0.0687, 0.2219, 0.7577], ["B", 0.0983, 0.668, 0.6576], ["La", 0.6751, 0.1926, 0.9292], ["B", 0.2074, 0.2294, 0.9497], ["La", 0.391, 0.9947, 0.7737], ["O", 0.0177, 0.538, 0.6435], ["O", 0.7958, 0.8176, 0.7938], ["B", 0.726, 0.3463, 0.7728], ["O", 0.6745, 0.3516, 0.9632], ["O", 0.9888, 0.9614, 0.9671], ["B", 0.7597, 0.1142, 0.6969], ["O", 0.802, 0.1724, 0.6418], ["O", 0.125, 0.6866, 0.6874], ["La", 0.6584, 0.514, 0.9248], ["O", 0.5196, 0.2725, 0.9082], ["O", 0.8295, 0.1448, 0.9619], ["O", 0.2772, 0.173, 0.7644], ["O", 0.6219, 0.3278, 0.8253], ["La", 0.1015, 0.5215, 0.812], ["O", 0.8676, 0.3912, 0.7834], ["O", 0.5623, 0.5788, 0.8812], ["La", 0.3493, 0.9511, 0.6818], ["B", 0.847, 0.9289, 0.774], ["La", 0.5423, 0.7525, 0.6739], ["B", 0.9221, 0.488, 0.8719], ["La", 0.7175, 0.4952, 0.6829], ["O", 0.1046, 0.4008, 0.7207], ["B", 0.0775, 0.9547, 0.8631], ["O", 0.3669, 0.6874, 0.9633], ["O", 0.4987, 0.3912, 0.7106], ["O", 0.6884, 0.4466, 0.7654], ["La", 0.2846, 0.3095, 0.6757], ["O", 0.1559, 0.8033, 0.6427], ["O", 0.4646, 0.9944, 0.899], ["B", 0.2505, 0.116, 0.7361], ["O", 0.1633, 0.1389, 0.7167], ["O", 0.4988, 0.5542, 0.7494], ["O", 0.4293, 0.8364, 0.7094], ["O", 0.3356, 0.1534, 0.6453], ["B", 0.5006, 0.7729, 0.9499], ["O", 0.1723, 0.3224, 0.9638], ["O", 0.9011, 0.198, 0.8969], ["B", 0.6729, 0.1676, 0.6529], ["O", 0.7104, 0.5776, 0.8226], ["O", 0.6346, 0.8214, 0.9636], ["La", 0.7625, 0.1665, 0.814]]}, "structure_after_r2scan": {"lattice_angstrom": [[9.228, 5.328, 0.0], [-9.228, 5.328, 0.0], [0.0, 0.0, 45.127]], "sites_fractional": [["Si", 0.0036, 0.5053, 0.6071], ["Si", 0.1662, 0.8292, 0.6061], ["Si", 0.0046, 0.0011, 0.6103], ["Si", 0.1651, 0.335, 0.6075], ["Si", 0.334, 0.6674, 0.6079], ["Si", 0.334, 0.1644, 0.6099], ["Si", 0.4981, 0.498, 0.6093], ["Si", 0.6705, 0.8352, 0.5986], ["Si", 0.5072, 0.0049, 0.6058], ["Si", 0.6671, 0.329, 0.6068], ["Si", 0.8369, 0.6681, 0.6093], ["Si", 0.8323, 0.1708, 0.6065], ["C", 0.1691, 0.6667, 0.5921], ["C", 0.3349, 0.9983, 0.5944], ["C", 0.1684, 0.1671, 0.5945], ["C", 0.3349, 0.5014, 0.5938], ["C", 0.5023, 0.8349, 0.5929], ["C", 0.5007, 0.3326, 0.5946], ["C", 0.6679, 0.6658, 0.5942], ["C", 0.8381, 0.0038, 0.5942], ["C", 0.6679, 0.1674, 0.5909], ["C", 0.8333, 0.4999, 0.5942], ["C", 0.0014, 0.8342, 0.594], ["C", 0.9993, 0.3359, 0.5935], ["Si", 0.1667, 0.6658, 0.5512], ["Si", 0.3334, 0.0003, 0.552], ["Si", 0.1675, 0.1664, 0.5526], ["Si", 0.3332, 0.4996, 0.5521], ["Si", 0.4996, 0.8333, 0.5505], ["Si", 0.4991, 0.3327, 0.5524], ["Si", 0.6666, 0.6654, 0.5511], ["Si", 0.8352, 0.0015, 0.551], ["Si", 0.6668, 0.1674, 0.5505], ["Si", 0.8336, 0.5, 0.5521], ["Si", 0.0005, 0.8336, 0.5522], ["Si", 0.9997, 0.3344, 0.5517], ["C", 0.1667, 0.5, 0.5376], ["C", 0.3333, 0.8333, 0.5376], ["C", 0.1667, 1.0, 0.5376], ["C", 0.3333, 0.3333, 0.5376], ["C", 0.5, 0.6667, 0.5376], ["C", 0.5, 0.1667, 0.5376], ["C", 0.6667, 0.5, 0.5376], ["C", 0.8333, 0.8333, 0.5376], ["C", 0.6667, 1.0, 0.5376], ["C", 0.8333, 0.3333, 0.5376], ["C", 0.0, 0.6667, 0.5376], ["C", 0.0, 0.1667, 0.5376], ["Si", 0.1667, 0.5, 0.4957], ["Si", 0.3333, 0.8333, 0.4957], ["Si", 0.1667, 1.0, 0.4957], ["Si", 0.3333, 0.3333, 0.4957], ["Si", 0.5, 0.6667, 0.4957], ["Si", 0.5, 0.1667, 0.4957], ["Si", 0.6667, 0.5, 0.4957], ["Si", 0.8333, 0.8333, 0.4957], ["Si", 0.6667, 1.0, 0.4957], ["Si", 0.8333, 0.3333, 0.4957], ["Si", 0.0, 0.6667, 0.4957], ["Si", 0.0, 0.1667, 0.4957], ["C", 0.1667, 0.6667, 0.4817], ["C", 0.3333, 0.0, 0.4817], ["C", 0.1667, 0.1667, 0.4817], ["C", 0.3333, 0.5, 0.4817], ["C", 0.5, 0.8333, 0.4817], ["C", 0.5, 0.3333, 0.4817], ["C", 0.6667, 0.6667, 0.4817], ["C", 0.8333, 0.0, 0.4817], ["C", 0.6667, 0.1667, 0.4817], ["C", 0.8333, 0.5, 0.4817], ["C", 0.0, 0.8333, 0.4817], ["C", 0.0, 0.3333, 0.4817], ["Si", 0.1667, 0.6667, 0.4399], ["Si", 0.3333, 0.0, 0.4399], ["Si", 0.1667, 0.1667, 0.4399], ["Si", 0.3333, 0.5, 0.4399], ["Si", 0.5, 0.8333, 0.4399], ["Si", 0.5, 0.3333, 0.4399], ["Si", 0.6667, 0.6667, 0.4399], ["Si", 0.8333, 0.0, 0.4399], ["Si", 0.6667, 0.1667, 0.4399], ["Si", 0.8333, 0.5, 0.4399], ["Si", 0.0, 0.8333, 0.4399], ["Si", 0.0, 0.3333, 0.4399], ["C", 1.0, 0.5, 0.4261], ["C", 0.1667, 0.8333, 0.4261], ["C", 0.0, 0.0, 0.4261], ["C", 0.1667, 0.3333, 0.4261], ["C", 0.3333, 0.6667, 0.4261], ["C", 0.3333, 0.1667, 0.4261], ["C", 0.5, 0.5, 0.4261], ["C", 0.6667, 0.8333, 0.4261], ["C", 0.5, 1.0, 0.4261], ["C", 0.6667, 0.3333, 0.4261], ["C", 0.8333, 0.6667, 0.4261], ["C", 0.8333, 0.1667, 0.4261], ["Si", 1.0, 0.5, 0.3841], ["Si", 0.1667, 0.8333, 0.3841], ["Si", 0.0, 0.0, 0.3841], ["Si", 0.1667, 0.3333, 0.3841], ["Si", 0.3333, 0.6667, 0.3841], ["Si", 0.3333, 0.1667, 0.3841], ["Si", 0.5, 0.5, 0.3841], ["Si", 0.6667, 0.8333, 0.3841], ["Si", 0.5, 1.0, 0.3841], ["Si", 0.6667, 0.3333, 0.3841], ["Si", 0.8333, 0.6667, 0.3841], ["Si", 0.8333, 0.1667, 0.3841], ["C", 0.1667, 0.6667, 0.3701], ["C", 0.3333, 0.0, 0.3701], ["C", 0.1667, 0.1667, 0.3701], ["C", 0.3333, 0.5, 0.3701], ["C", 0.5, 0.8333, 0.3701], ["C", 0.5, 0.3333, 0.3701], ["C", 0.6667, 0.6667, 0.3701], ["C", 0.8333, 0.0, 0.3701], ["C", 0.6667, 0.1667, 0.3701], ["C", 0.8333, 0.5, 0.3701], ["C", 0.0, 0.8333, 0.3701], ["C", 0.0, 0.3333, 0.3701], ["H", 0.1667, 0.6667, 0.3464], ["H", 0.3333, 0.0, 0.3464], ["H", 0.1667, 0.1667, 0.3464], ["H", 0.3333, 0.5, 0.3464], ["H", 0.5, 0.8333, 0.3464], ["H", 0.5, 0.3333, 0.3464], ["H", 0.6667, 0.6667, 0.3464], ["H", 0.8333, 0.0, 0.3464], ["H", 0.6667, 0.1667, 0.3464], ["H", 0.8333, 0.5, 0.3464], ["H", 0.0, 0.8333, 0.3464], ["H", 0.0, 0.3333, 0.3464], ["Si", 0.0009, 0.4981, 0.9982], ["Si", 0.1599, 0.831, 0.0014], ["Si", 0.9953, 0.9913, 0.0028], ["Si", 0.1653, 0.332, 0.001], ["Si", 0.3376, 0.6693, 0.0009], ["Si", 0.3273, 0.1698, 0.0008], ["Si", 0.5013, 0.4996, 0.9983], ["Si", 0.6615, 0.8302, 0.0013], ["Si", 0.4965, 0.0041, 0.9981], ["Si", 0.6678, 0.3347, 0.999], ["Si", 0.8343, 0.667, 0.0014], ["Si", 0.832, 0.1612, 0.998], ["C", 0.1681, 0.6667, 0.013], ["C", 0.3289, 0.0012, 0.0128], ["C", 0.1611, 0.1644, 0.015], ["C", 0.3336, 0.4998, 0.0133], ["C", 0.499, 0.8373, 0.0143], ["C", 0.4987, 0.3324, 0.0132], ["C", 0.6655, 0.6655, 0.0138], ["C", 0.8299, 0.9961, 0.0139], ["C", 0.6668, 0.1666, 0.0126], ["C", 0.8345, 0.4999, 0.0134], ["C", 0.9976, 0.8294, 0.0168], ["C", 0.9979, 0.3304, 0.013], ["Si", 0.1668, 0.6664, 0.0554], ["Si", 0.3329, 0.0005, 0.0554], ["Si", 0.1655, 0.1662, 0.0564], ["Si", 0.3336, 0.5, 0.0555], ["Si", 0.4999, 0.8347, 0.0559], ["Si", 0.5, 0.3332, 0.0553], ["Si", 0.6664, 0.6661, 0.0557], ["Si", 0.8323, 0.9993, 0.0558], ["Si", 0.6669, 0.1666, 0.0549], ["Si", 0.8338, 0.4997, 0.0554], ["Si", 0.9994, 0.8323, 0.0572], ["Si", 0.999, 0.3326, 0.0552], ["C", 0.1667, 0.5, 0.0696], ["C", 0.3333, 0.8333, 0.0696], ["C", 0.1667, 1.0, 0.0696], ["C", 0.3333, 0.3333, 0.0696], ["C", 0.5, 0.6667, 0.0696], ["C", 0.5, 0.1667, 0.0696], ["C", 0.6667, 0.5, 0.0696], ["C", 0.8333, 0.8333, 0.0696], ["C", 0.6667, 1.0, 0.0696], ["C", 0.8333, 0.3333, 0.0696], ["C", 0.0, 0.6667, 0.0696], ["C", 0.0, 0.1667, 0.0696], ["Si", 0.1667, 0.5, 0.1116], ["Si", 0.3333, 0.8333, 0.1116], ["Si", 0.1667, 1.0, 0.1116], ["Si", 0.3333, 0.3333, 0.1116], ["Si", 0.5, 0.6667, 0.1116], ["Si", 0.5, 0.1667, 0.1116], ["Si", 0.6667, 0.5, 0.1116], ["Si", 0.8333, 0.8333, 0.1116], ["Si", 0.6667, 1.0, 0.1116], ["Si", 0.8333, 0.3333, 0.1116], ["Si", 0.0, 0.6667, 0.1116], ["Si", 0.0, 0.1667, 0.1116], ["C", 0.1667, 0.6667, 0.1256], ["C", 0.3333, 0.0, 0.1256], ["C", 0.1667, 0.1667, 0.1256], ["C", 0.3333, 0.5, 0.1256], ["C", 0.5, 0.8333, 0.1256], ["C", 0.5, 0.3333, 0.1256], ["C", 0.6667, 0.6667, 0.1256], ["C", 0.8333, 0.0, 0.1256], ["C", 0.6667, 0.1667, 0.1256], ["C", 0.8333, 0.5, 0.1256], ["C", 0.0, 0.8333, 0.1256], ["C", 0.0, 0.3333, 0.1256], ["Si", 0.1667, 0.6667, 0.1674], ["Si", 0.3333, 0.0, 0.1674], ["Si", 0.1667, 0.1667, 0.1674], ["Si", 0.3333, 0.5, 0.1674], ["Si", 0.5, 0.8333, 0.1674], ["Si", 0.5, 0.3333, 0.1674], ["Si", 0.6667, 0.6667, 0.1674], ["Si", 0.8333, 0.0, 0.1674], ["Si", 0.6667, 0.1667, 0.1674], ["Si", 0.8333, 0.5, 0.1674], ["Si", 0.0, 0.8333, 0.1674], ["Si", 0.0, 0.3333, 0.1674], ["C", 1.0, 0.5, 0.1812], ["C", 0.1667, 0.8333, 0.1812], ["C", 0.0, 0.0, 0.1812], ["C", 0.1667, 0.3333, 0.1812], ["C", 0.3333, 0.6667, 0.1812], ["C", 0.3333, 0.1667, 0.1812], ["C", 0.5, 0.5, 0.1812], ["C", 0.6667, 0.8333, 0.1812], ["C", 0.5, 1.0, 0.1812], ["C", 0.6667, 0.3333, 0.1812], ["C", 0.8333, 0.6667, 0.1812], ["C", 0.8333, 0.1667, 0.1812], ["Si", 1.0, 0.5, 0.2232], ["Si", 0.1667, 0.8333, 0.2232], ["Si", 0.0, 0.0, 0.2232], ["Si", 0.1667, 0.3333, 0.2232], ["Si", 0.3333, 0.6667, 0.2232], ["Si", 0.3333, 0.1667, 0.2232], ["Si", 0.5, 0.5, 0.2232], ["Si", 0.6667, 0.8333, 0.2232], ["Si", 0.5, 1.0, 0.2232], ["Si", 0.6667, 0.3333, 0.2232], ["Si", 0.8333, 0.6667, 0.2232], ["Si", 0.8333, 0.1667, 0.2232], ["C", 0.1667, 0.6667, 0.2372], ["C", 0.3333, 0.0, 0.2372], ["C", 0.1667, 0.1667, 0.2372], ["C", 0.3333, 0.5, 0.2372], ["C", 0.5, 0.8333, 0.2372], ["C", 0.5, 0.3333, 0.2372], ["C", 0.6667, 0.6667, 0.2372], ["C", 0.8333, 0.0, 0.2372], ["C", 0.6667, 0.1667, 0.2372], ["C", 0.8333, 0.5, 0.2372], ["C", 0.0, 0.8333, 0.2372], ["C", 0.0, 0.3333, 0.2372], ["H", 0.1667, 0.6667, 0.2609], ["H", 0.3333, 0.0, 0.2609], ["H", 0.1667, 0.1667, 0.2609], ["H", 0.3333, 0.5, 0.2609], ["H", 0.5, 0.8333, 0.2609], ["H", 0.5, 0.3333, 0.2609], ["H", 0.6667, 0.6667, 0.2609], ["H", 0.8333, 0.0, 0.2609], ["H", 0.6667, 0.1667, 0.2609], ["H", 0.8333, 0.5, 0.2609], ["H", 0.0, 0.8333, 0.2609], ["H", 0.0, 0.3333, 0.2609], ["O", 0.1279, 0.7605, 0.7994], ["O", 0.7022, 0.1501, 0.8645], ["B", 0.4154, 0.8491, 0.9093], ["La", 0.4861, 0.43, 0.7934], ["B", 0.9774, 0.3588, 0.7116], ["O", 0.0209, 0.2695, 0.8269], ["O", 0.9322, 0.4557, 0.7063], ["La", 0.7229, 0.7695, 0.8426], ["La", 0.3039, 0.6188, 0.7406], ["O", 0.2699, 0.7639, 0.9111], ["O", 0.8351, 0.6659, 0.6447], ["O", 0.4856, 0.01, 0.9622], ["B", 0.7437, 0.4511, 0.8315], ["B", 0.4285, 0.4653, 0.8733], ["O", 0.9413, 0.9177, 0.749], ["La", 0.4705, 0.1611, 0.8609], ["O", 0.7517, 0.9816, 0.6916], ["La", 0.1532, 0.5214, 0.923], ["O", 0.5401, 0.0263, 0.6422], ["B", 0.9889, 0.816, 0.954], ["O", 0.5115, 0.5048, 0.9626], ["O", 0.386, 0.3578, 0.8511], ["O", 0.151, 0.1687, 0.9234], ["O", 0.9981, 0.9975, 0.6458], ["O", 0.7166, 0.9382, 0.8778], ["La", 0.1272, 0.2429, 0.8688], ["O", 0.3461, 0.6947, 0.643], ["O", 0.598, 0.9003, 0.8155], ["O", 0.2979, 0.1799, 0.9641], ["O", 0.3879, 0.757, 0.7865], ["O", 0.6407, 0.1864, 0.7728], ["B", 0.1712, 0.8642, 0.8209], ["O", 0.0997, 0.6473, 0.7406], ["O", 0.9929, 0.835, 0.9233], ["O", 0.2167, 0.434, 0.7802], ["O", 0.9685, 0.9637, 0.8689], ["B", 0.4945, 0.7669, 0.8055], ["O", 0.8425, 0.4376, 0.8999], ["O", 0.9258, 0.6722, 0.713], ["B", 0.4862, 0.4967, 0.7217], ["O", 0.8616, 0.0473, 0.779], ["O", 0.8806, 0.2091, 0.7144], ["O", 0.5108, 0.8066, 0.9214], ["O", 0.6725, 0.1585, 0.6851], ["O", 0.3084, 0.9845, 0.8207], ["O", 0.3236, 0.0312, 0.7288], ["B", 0.0257, 0.6179, 0.713], ["O", 0.1544, 0.3411, 0.6426], ["La", 0.9067, 0.6699, 0.7678], ["La", 0.8705, 0.9702, 0.9232], ["O", 0.7034, 0.6954, 0.6949], ["O", 0.3179, 0.4621, 0.8902], ["La", 0.2692, 0.9992, 0.9256], ["O", 0.8559, 0.6899, 0.9647], ["O", 0.4061, 0.5396, 0.7034], ["O", 0.0155, 0.4972, 0.9627], ["O", 0.4949, 0.6441, 0.8153], ["O", 0.0685, 0.8446, 0.8423], ["O", 0.2163, 0.042, 0.8751], ["O", 0.1261, 0.8273, 0.9653], ["B", 0.7655, 0.0818, 0.8782], ["O", 0.8683, 0.4664, 0.8458], ["O", 0.5013, 0.5007, 0.6452], ["La", 0.9243, 0.8891, 0.6934], ["O", 0.6672, 0.2965, 0.643], ["O", 0.0553, 0.4716, 0.8733], ["La", 0.0782, 0.2168, 0.7566], ["B", 0.1026, 0.6692, 0.6574], ["La", 0.6843, 0.1886, 0.9283], ["B", 0.2073, 0.225, 0.9499], ["La", 0.4057, 0.9844, 0.7734], ["O", 0.0206, 0.539, 0.6435], ["O", 0.8175, 0.8122, 0.7934], ["B", 0.7363, 0.3362, 0.7725], ["O", 0.6753, 0.3452, 0.9631], ["O", 0.9899, 0.9574, 0.9671], ["B", 0.7656, 0.1116, 0.6966], ["O", 0.8054, 0.1714, 0.6419], ["O", 0.1304, 0.688, 0.6871], ["La", 0.6508, 0.4957, 0.9251], ["O", 0.5112, 0.2561, 0.9087], ["O", 0.8298, 0.1413, 0.9621], ["O", 0.2975, 0.1821, 0.7645], ["O", 0.6305, 0.3155, 0.8253], ["La", 0.1086, 0.5101, 0.8137], ["O", 0.8777, 0.3874, 0.7838], ["O", 0.5733, 0.5626, 0.8789], ["La", 0.3564, 0.9508, 0.6822], ["B", 0.8671, 0.9233, 0.7736], ["La", 0.5458, 0.7505, 0.675], ["B", 0.9175, 0.4545, 0.8744], ["La", 0.7244, 0.4914, 0.6832], ["O", 0.1156, 0.3934, 0.7178], ["B", 0.0845, 0.9472, 0.863], ["O", 0.3684, 0.6842, 0.9638], ["O", 0.5062, 0.3897, 0.7101], ["O", 0.695, 0.4327, 0.7643], ["La", 0.2865, 0.3138, 0.676], ["O", 0.1601, 0.8052, 0.6429], ["O", 0.4693, 0.987, 0.8996], ["B", 0.272, 0.1223, 0.7365], ["O", 0.1826, 0.1391, 0.7166], ["O", 0.5073, 0.5476, 0.75], ["O", 0.4338, 0.8334, 0.7098], ["O", 0.3348, 0.1539, 0.6458], ["B", 0.5028, 0.7692, 0.9505], ["O", 0.1754, 0.3217, 0.9638], ["O", 0.8853, 0.1677, 0.8969], ["B", 0.6771, 0.1672, 0.6531], ["O", 0.7389, 0.5675, 0.8212], ["O", 0.6366, 0.8192, 0.9641], ["La", 0.7744, 0.1542, 0.8135]]}, "definitions": "The barrier for holes is the channel's valence edge less the insulator's, and that for electrons is the insulator's conduction edge less the channel's. By our own rule, the glass's valence edge passes over one filled level for every 20 anions, which in oxides usually puts it 0.2 to 0.7 eV under the highest, and with nitrogen can put it further. Its conduction edge passes over up to as many empty levels that are spread over fewer than ten atoms.", "run_times": ["r²SCAN and HSE06 on the channel's crystal (8 atoms): 8 s on 16 vCPUs (Intel Xeon).", "melt, quench and vibrations of the glass with PET-MAD, 6 runs (105 atoms): 2,543 to 3,599 s each on 4 vCPUs (AMD EPYC).", "r²SCAN relaxation of the glass in the DFT code, 6 runs (105 atoms): 509 to 1,582 s each on 16 vCPUs (AMD EPYC, Intel Xeon).", "levels of the glass in the DFT code, once with HSE06 and twice with dielectric-dependent PBE0, 6 runs (105 atoms): 310 to 677 s each on 16 vCPUs (AMD EPYC, Intel Xeon).", "melt and quench of the insulator on the channel with PET-MAD, 10 runs (280 atoms): 1,068 to 3,169 s each on 16 vCPUs (AMD EPYC, Intel Xeon).", "r²SCAN relaxation of the stack in the DFT code, 10 runs (376 atoms): 265 to 676 s each on 16 vCPUs (Intel Xeon)."]}